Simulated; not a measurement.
{"formula": "Zr3SnO8", "space_group": "I-42m", "property": "vacancy", "of": {"defect": "Sn vacancy", "charge": 0}, "method": {"name": "r²SCAN supercell, relaxed in a fixed cell", "program": "dft", "known_error": "In 25 pure metals the vacancy's energy was 0.3 eV from the measured one on average and up to 1.1 eV off, and five vacancies other than O's in compounds with a gap were 0.2 to 1.1 eV too low; no alloy or metallic compound was checked, and of magnetic compounds only two oxides, whose O vacancies were 0.3 and 0.9 eV too high."}, "notes": ["It is in a supercell of 96 atoms that repeats every 10.2 Å.", "In the compound the chemical potential of Sn is at most its element's, and wherever it is lower, the vacancy costs less by as much.", "Only the neutral defect was calculated, though in a crystal with a gap a charged one may cost less.", "The values leave out spin–orbit coupling.", "The remaining notes are on the crystal's structure and ground state.", "The gap in r²SCAN is typically 20 to 30% too narrow, by our tests."], "caution": "Some of these results are doubtful; see the notes after them.", "structure": {"cell": {"a": 5.094, "c": 10.541}, "sites": [["Zr", "2a", 0, 0, 0], ["Zr", "4d", 0, 0.5, 0.25], ["Sn", "2b", 0, 0, 0.5], ["O", "8i", 0.2197, 0.2197, 0.1557], ["O", "8i", 0.2358, 0.2358, 0.4041]], "relaxed_in": "r²SCAN", "starting_structure": "a calculated one from the Alexandria database"}, "values": {"formation_energy_with_its_atom_put_in_its_element_eV": 8.56, "the_same_with_no_atom_moved_eV": 11.52, "element_as": "grey Sn (space group Fd-3m)", "change_of_net_moment_muB": 2.0}, "ground_state": {"method": "r²SCAN", "program": "dft", "energy_above_hull_meV_per_atom": 54, "magnetic_order": "none"}, "notes_on_the_results": {"notes": ["Those differ slightly, which adds to the error of any difference between the runs, and can by itself fail a check.", "Another defect let the crystal relax to a form that is 2 meV per atom lower, so the crystal is unstable at 0 K.", "Relaxing moves the nearest atoms: 4 O by between 0.96 Å inwards and 0.19 Å outwards. The distances that shorten by 0.4 Å or more, to under 3.6 Å, are 1 O–O from 3.14 to 1.20 Å, 2 O–Sn from 2.60 to 2.20 Å, 1 O–O from 3.14 to 2.73 Å, 2 O–O from 3.40 to 2.81 Å and 2 O–O from 4.57 to 3.59 Å.", "The crystal's gap in r²SCAN is 4.46 eV, and the vacancy leaves 2.0 empty states in it, about 2.0 eV above the valence band. Its filled levels lie up to about 0.2 eV above the valence band.", "Many real oxides, nitrides and halides trap a hole on one or two anions beside a cation's vacancy, and a functional without exact exchange tends to spread it. So such a vacancy's empty levels may lie much deeper in the gap, and nothing here shows that it is a shallow acceptor.", "The vacancy is set against the supercell relaxed without it, which lies 0.06 eV under the undistorted crystal. A learned potential (PET-OMat) finds the crystal itself ready to distort, as DFT does, so DFT started from the undistorted crystal. There was no general search for other minima, and one may be lower. Five further starting structures for DFT had a new bond or two between the vacancy's anions, or one anion moved into the empty site. One of the first kind gave the lowest form. Its lead over the other forms may include the crystal's own gain. Also relaxed: the same site from a starting structure with an anion in the empty site, 0.33 eV higher (its largest move is O's 1.67 Å, its shortest new contact is O–O at 1.46 Å and its highest filled level lies about 1.4 eV above the valence band); the same site from a starting structure with bonded anions, 0.48 eV higher (its largest move is O's 1.17 Å and its shortest new contact is O–O at 1.20 Å); the same site from a starting structure with bonded anions, 0.63 eV higher (its largest move is O's 0.98 Å, its shortest new contact is O–O at 1.45 Å and its highest filled level lies about 1.3 eV above the valence band); the same site from the undistorted crystal, 2.41 eV higher; the same site from a starting structure with bonded anions, 3.42 eV higher."]}, "run_times": {"this_property": ["The learned potential PET-OMat, relaxations of a supercell with a vacancy (95 atoms, 1 defect position): 78 s on 16 vCPUs (Intel Xeon).", "r²SCAN relaxation in a fixed cell, 10 runs (9 k-points): from 48 s (95 atoms, 10 steps) to 3.2 min (95 atoms, spin-polarised, 12 steps) on 16 vCPUs (Intel Xeon), summing to 18 min.", "r²SCAN single point, 17 runs: from 20 s to 4.4 min (both of those: 95 atoms, 9 k-points, spin-polarised) on 16 vCPUs, summing to 19 min.", "r²SCAN single point, 2 runs (12 atoms): 7 s (72 k-points) and 9 s (128 k-points) on 4 vCPUs (Intel Xeon).", "r²SCAN single point, 2 runs (95 atoms, 9 k-points, spin-polarised): 3.1 to 4.5 min each on 16 vCPUs (Intel Xeon).", "Together these used 12 vCPU-hours.", "Its runs, timed or not, include those on the perfect crystal, but not any shared ones behind its element's energy."]}}